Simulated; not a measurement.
{"step": "HCOOH* → HCO* + OH*", "covered_by": "(Cp)*, 3 in the cell, or 1.8 a nm²", "abbreviations": {"Cp": "cyclopentadienyl, C5H5"}, "face": "Ru(10-15)", "about": "Part of a network of reactions for the thermal atomic layer deposition of Ru on itself. The slab was cut from the crystal at rev-vdW-DF2's lattice (a = 2.711, c = 4.276 Å), and is 7.2 Å thick, with its lowest 50% of atoms held. It has narrow (0001) terraces, between steps of both close-packed sorts. In rev-vdW-DF2's tests of this slab with Cl, CO and an adatom, a finer k-mesh than the energies' moved an energy of adsorption by up to 0.01 eV (0.6%), a wider cell (where the site was the same) by 0.01 eV (0.6%), and more held layers by 0.13 eV (7.0%), where the percentages are of those energies' mean size.", "method": "Plane-wave PAW DFT in our DFT code. rev-vdW-DF2 made the structures and vibrations, from starts that learned potentials proposed, and r²SCAN+rVV10, optB88-vdW and RPBE are single points on those structures. optB88-vdW is close kin to rev-vdW-DF2, so their agreement shows little. RPBE has no dispersion, so it binds large fragments too weakly, to the slab and to each other. A star marks what is adsorbed. Energies are electronic, with no zero-point energy unless they say so. PET-MAD ran with D3 dispersion. The slab is Ru100, with its lowest 50 atoms held, in a cell of 1.69 nm² by 22.5 Å, with a dipole correction. Its k-mesh is 2×2 shifted for structures and 2×2 shifted for energies, which are extrapolated from a Gaussian smearing of 0.2 eV. Each energy had a search for lower electronic states. rev-vdW-DF2's also tested for a magnet, and the other methods have spin only where it found one. In a bond or a structure the slab's atoms are marked (s) and the layer's (l), and z is from the slab's highest atom under the layer alone. Atoms count as bonded within 1.22 times the sum of their covalent radii plus 0.1 Å, and hollows of different stacking aren't told apart. Wavenumbers are with the slab held still, so by the reduced mass the stretch of a bond to one of its atoms is too low, by up to about half where that atom is much the lighter. The layer is held still too, so the stretch of a heavy atom's bond to one of its light atoms can be several times too low. The layer's copies are spectators, and whatever the equation names is added to them. Every structure has that same count, which stay whole on the slab but are arranged anew, and its energy is taken against the layer alone, as its own search arranged it, which needn't be the lowest way. What is added can squeeze the spectators into the rest of a small cell, which can cost more than on a wide face at this coverage. Only a metal atom that is added, bare or in a complex, may bond to spectators, and not if one of its ligands is their like. Any other bond to one counts as another species, and so as another step. Whether such a layer would form, or last at a process's temperature, isn't tested here. Each reactant and product is at its lowest found, in a cell of its own with the whole layer.", "the_layer_alone_in_rev-vdW-DF2": {"copies_by_their_bonds": {"C to 1 Ru (×4); C to 2 Ru": 2, "C to 1 Ru (×5)": 1}}, "search": "The learned potential PET-MAD began 18 scans and 40 guesses with the bonds half made, tried tops in 112 further arrangements of the spectators, and refined the lowest. DFT tried 3 of its lowest paths, and a lower one may exist. Moves between sites, of the spectators too, are taken to be faster than the step.", "known_errors": ["Against 15 barriers of small molecules on Ru, Rh, Ir and NiAl, derived from measurements (three are those of functionals that match molecular beams, one of them RPBE), the mean absolute error was 0.41 eV (46% of the mean size) in rev-vdW-DF2, 0.50 (55%) in r²SCAN+rVV10, 0.35 (39%) in optB88-vdW and 0.16 (18%) in RPBE. On average rev-vdW-DF2 put the 7 from the gas 0.56 eV (77%) too low, the 5 splittings on the surface 0.29 eV (31%) too low and the 3 recombinations 0.28 eV (22%) too high. In rev-vdW-DF2, 29 differences between them of over 0.2 eV (0.87 on average) were 58% off, and 86% had the right sign. So rev-vdW-DF2 missed our pass mark (0.2 eV and 25%, with differences under 50% off and 85% right in sign). RPBE met it. Trends between faces are barely tested. No measured case had a halogen, a precursor or a large ligand, or was on Mo or a silicide.", "That check is of clean faces. Among spectators only two values were checked, water's binding among O on Ru and CO's barrier to burning among O on Rh (with 0.44 of a layer, against the measured 0.5), and the mean absolute error was 0.18 eV (20% of the mean size) in rev-vdW-DF2, 0.33 (37%) in r²SCAN+rVV10, 0.18 (21%) in optB88-vdW and 0.27 (30%) in RPBE. These are too few for a pass.", "A lower arrangement may exist. A fragment that is no step's reactant has seldom had such a start.", "Of 161 random states and tops on covered faces, a search twice as long from another seed found one lower by over 0.1 eV for 29 (18%), by 1.12 eV at most, and only a higher one for 25. It found one for 1 of the 2 that had none.", "In 14 random cases with no spin in the narrower cells, VASP's r²SCAN+rVV10 gave the saddles' heights over their two ends within 0.008 eV of this program's on average (1.0% of their mean size), and 0.04 eV at worst."], "outcome": "The top is a saddle that was converged on DFT's forces, with a negative curvature along its mode. DFT relaxations from its two sides gave the structures before and after it. Those could stop at 0.05 eV/Å, so either may be a shelf and no true minimum.", "top_above_the_reactants_eV": {"covered": {"rev-vdW-DF2": 0.43, "r²SCAN+rVV10": 0.44, "optB88-vdW": 0.4, "RPBE": 0.6, "range": "0.20 eV, 43% of their mean size (0.04 eV without RPBE)"}, "clean": {"rev-vdW-DF2": 0.44, "r²SCAN+rVV10": 0.48, "optB88-vdW": 0.39, "RPBE": 0.43}}, "top_above_the_free_molecule_eV": {"covered": {"rev-vdW-DF2": -0.76, "r²SCAN+rVV10": -0.98, "optB88-vdW": -0.82, "RPBE": 0.15, "range": "1.13 eV, 167% of their mean size (0.22 eV without RPBE)", "signs": "differ, but only by RPBE's"}, "clean": {"rev-vdW-DF2": -0.87, "r²SCAN+rVV10": -1.12, "optB88-vdW": -0.9, "RPBE": -0.1}}, "top_above_the_products_eV": {"covered": {"rev-vdW-DF2": 1.61, "r²SCAN+rVV10": 1.76, "optB88-vdW": 1.41, "RPBE": 1.09, "range": "0.67 eV, 46% of their mean size (0.35 eV without RPBE)"}, "clean": {"rev-vdW-DF2": 1.48, "r²SCAN+rVV10": 1.64, "optB88-vdW": 1.36, "RPBE": 1.17}}, "reaction_energy_eV": {"covered": {"rev-vdW-DF2": -1.18, "r²SCAN+rVV10": -1.32, "optB88-vdW": -1.01, "RPBE": -0.49, "range": "0.83 eV, 83% of their mean size (0.31 eV without RPBE)", "signs": "agree"}, "clean": {"rev-vdW-DF2": -1.05, "r²SCAN+rVV10": -1.16, "optB88-vdW": -0.97, "RPBE": -0.74}}, "rise_of_the_top_from_the_clean_face_eV": {"rev-vdW-DF2": 0.11, "r²SCAN+rVV10": 0.13, "optB88-vdW": 0.08, "RPBE": 0.24, "range": "0.16 eV, 114% of their mean size (0.05 eV without RPBE)", "signs": "agree"}, "rates": {"about": "By transition-state theory, at kT/h over the highest in free energy of the top and the two sides, with no tunnelling, diffusion or count of equivalent paths. Where two fragments meet, a constant is per site, and is to be multiplied by both coverages. The adsorbate's atoms vibrate harmonically on a rigid slab, with imaginary modes and those under 50 cm⁻¹ raised to that, which understates the entropy of what is loosely bound. They leave out the layer's own vibrations and the entropy of its arrangements.", "°C": [200, 300, 400], "forward": {"rev-vdW-DF2_zero_point_change_to_the_top_eV": -0.08, "rev-vdW-DF2_prefactor_over_the_top_at_300_°C_per_s": "8.9e+12", "log10_rate_constant_per_s": {"rev-vdW-DF2": [9.2, 9.9, 10.4], "r²SCAN+rVV10": [9.0, 9.8, 10.3], "optB88-vdW": [9.5, 10.2, 10.6], "RPBE": [7.3, 8.4, 9.1], "range": [2.2, 1.8, 1.5], "range_without_RPBE": [0.5, 0.4, 0.3]}}, "backward": {"rev-vdW-DF2_zero_point_change_to_the_top_eV": 0.04, "rev-vdW-DF2_prefactor_over_the_top_at_300_°C_per_s": "2.2e+13", "log10_rate_constant_per_s": {"rev-vdW-DF2": [-4.3, -1.2, 1.0], "r²SCAN+rVV10": [-5.9, -2.5, -0.1], "optB88-vdW": [-2.2, 0.5, 2.5], "RPBE": [1.2, 3.4, 4.9], "range": [7.1, 5.9, 5.0], "range_without_RPBE": [3.7, 3.0, 2.6]}}, "from_the_gas": {"about": "Of an ideal gas that is trapped at every collision, and then either leaves or takes this step, on 15 sites a nm². It assumes a free way to where the path begins, which may be a ready hole in the layer, so the real chance may be orders of magnitude lower.", "collisions_per_site_and_s_at_10_Pa": [12000.0, 11000.0, 10000.0], "log10_chance_per_collision_if_the_way_in_is_free": {"rev-vdW-DF2": [0.0, 0.0, 0.0], "r²SCAN+rVV10": [0.0, 0.0, 0.0], "optB88-vdW": [0.0, 0.0, 0.0], "RPBE": [-5.1, -4.8, -4.5], "range": [5.1, 4.8, 4.5], "range_without_RPBE": [0.0, 0.0, 0.0]}}}, "in_rev-vdW-DF2": {"apart": {"HCOOH*": "O to 1 Ru (×2); C to 1 Ru", "HCO*": "C to 3 Ru; H to 1 Ru; O to 2 Ru", "OH*": "O to 2 Ru"}, "along_the_path": {"before": {"eV_against_the_top_on_the_structures_mesh": -0.44, "parting_C2–O4_Å": 1.44, "bonded": "O to 1 Ru (×2); C to 1 Ru"}, "top": {"eV_against_the_top_on_the_structures_mesh": 0.0, "parting_C2–O4_Å": 2.24, "bonded": "O to 1 Ru (×2); C to 1 Ru"}, "after": {"eV_against_the_top_on_the_structures_mesh": -1.14, "parting_C2–O4_Å": 3.03, "bonded": "O to 1 Ru; C to 3 Ru; O to 2 Ru"}}, "at_the_top": {"bonds_to_the_slab_Å": {"O1–Ru(s)": [2.12], "C2–Ru(s)": [2.03], "O4–Ru(s)": [2.09]}, "own_bonds_Å": {"O1–C2": 1.26, "C2–H3": 1.11, "O4–H5": 0.98}, "bader_charge_e": -0.85, "bader_charges_e": {"O1": -1.09, "C2": 0.69, "H3": 0.07, "O4": -1.01, "H5": 0.5}, "work_function_eV": {"the_layer_alone": 3.99, "with_it": 4.12}, "wavenumbers_cm-1": "67i 69 121 193 231 310 355 407 522 743 794 1221 1389 2880 3551", "to_the_nearest_spectators_Å": ["O4–H(l) 2.08", "O1–H(l) 2.49", "H5–H(l) 2.66"], "structure_Å": "O1 0.00 0.00 1.95; C2 0.71 -1.03 1.79; H3 1.26 -1.40 2.67; O4 -0.48 -2.93 1.72; H5 -1.39 -2.64 1.51; Ru(s) -0.76 0.18 -0.02; Ru(s) 0.62 -2.17 0.11; H(l) -1.14 -4.89 1.56; H(l) -0.91 2.27 2.42; H(l) -3.89 -3.14 2.28"}}, "notes": ["Some of the clean face's values are from a cell of another width."], "doubts": ["The barrier to getting through the layer from the gas has no estimate here, and may be what limits this step.", "Some of these results are doubtful; see the notes after them."], "notes_on_the_results": {"doubts": ["In rev-vdW-DF2 1 of 5 starts of HCOOH* on the clean face didn't stay as they were. The lowest of those became COOH* + H*, 0.36 eV below the given state, which may be short-lived."]}, "run_times": ["a search for a fragment's layers with the learned potential PET-MAD (200 atoms): 5,025 s on 16 vCPUs (AMD EPYC).", "anneals by molecular dynamics, and relaxations with a learned potential, and not DFT (130 atoms): 131 s on one shared H100.", "relaxations with a learned potential, and not DFT (130 atoms): 1 s on one shared H100.", "rev-vdW-DF2 relaxation of a slab in our DFT code, 4 runs (130 atoms): 871 to 1,435 s each on 16 vCPUs (AMD EPYC).", "rev-vdW-DF2 single point on a slab in our DFT code, with a search for lower electronic states, 4 runs (130 to 135 atoms): 76 to 840 s each on 16 vCPUs (AMD EPYC).", "a search for a fragment's poses with the learned potential PET-MAD (105 atoms): 786 s on 16 vCPUs (AMD EPYC).", "a search for a step's saddles with the learned potential PET-MAD, 2 runs (105 to 135 atoms): 603 to 2,879 s each on 16 vCPUs (AMD EPYC, Intel Xeon).", "a search for a fragment's poses among spectators with the learned potential PET-MAD (135 atoms): 718 s on 16 vCPUs (AMD EPYC).", "rev-vdW-DF2 search for a saddle and its ends in our DFT code, with the learned potential PET-MAD choosing the steps (135 atoms): 3,888 s on 16 vCPUs (Intel Xeon).", "r²SCAN+rVV10 single point on a slab in our DFT code, with a search for lower electronic states, 2 runs (130 to 135 atoms): 368 to 1,019 s each on 16 vCPUs (Intel Xeon).", "optB88-vdW single point on a slab in our DFT code, with a search for lower electronic states, 2 runs (130 to 135 atoms): 98 to 167 s each on 16 vCPUs (AMD EPYC, Intel Xeon).", "RPBE single point on a slab in our DFT code, with a search for lower electronic states, 2 runs (130 to 135 atoms): 100 to 150 s each on 16 vCPUs (Intel Xeon).", "rev-vdW-DF2 force constants of an adsorbate by finite differences in our DFT code (135 atoms): 954 s on 16 vCPUs (AMD EPYC)."]}